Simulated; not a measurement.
{"formula": "W3Cr4", "space_group": "I4/mmm", "property": "electric field gradients and quadrupole couplings", "method": {"name": "r²SCAN", "program": "dft", "known_error": "In our tests on 74 crystals, none a known magnet or with a U, 83 quadrupole couplings lay typically 10% from the measured ones, but small ones can be far off, and in four salts with nearly degenerate d orbitals Fe's Mössbauer splittings were mostly 1.6 to 3 times too large."}, "notes": ["The gradients are for atoms at rest. Vzz is the tensor's principal value of largest size. A coupling is the size of eQVzz/h, for the isotope's tabulated quadrupole moment Q (Stone, IAEA, INDC(NDS)-0833, 2021). A site's number counts its element's sites in the structure's order.", "Spin–orbit coupling is left out, which can move the gradients at and beside W. In our tests it moved some heavy elements' by next to nothing, and Bi's in Bi₂Se₃ by over half.", "We haven't compared a gradient at W1 and W2 with measurement, so the known error doesn't cover it.", "The gradients are those of the magnetic state, whose order, uneven filling of the orbitals or slight distortion can give a site a gradient or an asymmetry that the structure's symmetry forbids. Where it makes a site's atoms differ, the largest is given. An NQR line leaves out the hyperfine field of that order, which would split it.", "The remaining notes are on the crystal's structure and ground state.", "r²SCAN puts the magnetic metals Cr, Fe and Co too low in energy beside many of their compounds, so one that has been made can seem unstable, most of all where that element is among its competing phases.", "The magnetic orders were compared without spin–orbit coupling, which is strong on W, and can change which is lowest.", "r²SCAN can give a metal moments that are too large, or that the real one lacks, and can choose the wrong order."], "caution": "Some of these results are doubtful; see the notes after them.", "values": {"sites": {"W1": {"Vzz_1e21_V_per_m2": 5.57, "asymmetry": 0.0}, "W2": {"Vzz_1e21_V_per_m2": 6.47, "asymmetry": 0.0}, "Cr1": {"Vzz_1e21_V_per_m2": -1.01, "asymmetry": 0.0, "Vzz_axis": "along c", "isotope": "53Cr", "quadrupole_coupling_size_MHz": 3.65, "highest_NQR_line_MHz": 1.83}, "Cr2": {"Vzz_1e21_V_per_m2": -1.43, "asymmetry": 0.0, "Vzz_axis": "along c", "isotope": "53Cr", "quadrupole_coupling_size_MHz": 5.19, "highest_NQR_line_MHz": 2.59}}}, "structure": {"cell": {"a": 3.036, "c": 21.106}, "sites": [["W", "2a", 0, 0, 0], ["W", "4e", 0, 0, 0.2883], ["Cr", "4e", 0, 0, 0.1407], ["Cr", "4e", 0, 0, 0.4297]], "relaxed_in": "r²SCAN", "starting_structure": "a calculated one from the Alexandria database"}, "ground_state": {"method": "r²SCAN", "program": "dft", "energy_above_hull_meV_per_atom": 185, "magnetic_order": "antiferromagnetic"}, "notes_on_the_results": {"notes": ["By Löwdin's projections, Cr1's d orbitals hold 5.13 electrons, and dxy + dx²−y² − (dxz + dyz)/2 − dz² is −0.02, with z along the axis of Vzz; Cr2's d orbitals hold 5.13 electrons, and dxy + dx²−y² − (dxz + dyz)/2 − dz² is −0.02, with z along the axis of Vzz. These counts move charge from anions to cations, so they compare only between sites with like neighbours, and to about 0.03 electron. A positive imbalance makes Vzz more positive, but uneven p orbitals, which aren't counted, often outweigh it.", "At W1 and W2, a coarser mesh of k-points may change the gradient by up to a quarter, or by 0.04 × 10²¹ V/m² where it is small."]}, "run_times": {"this_property": ["r²SCAN single point with electric field gradients, 2 runs (14 atoms, spin-polarised): 26 s (512 k-points) and 34 s (900 k-points) on 16 vCPUs (Intel Xeon).", "r²SCAN single point (14 atoms, 512 k-points, spin-polarised): 34 s on 16 vCPUs (Intel Xeon).", "Together these used 25 vCPU-minutes."]}}